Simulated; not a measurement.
{"formula": "LaCu2Ag", "space_group": "Cmcm", "property": "orbital make-up of the electronic states", "method": {"name": "r²SCAN, with Löwdin's projections of the states", "program": "our DFT code", "known_error": "In our tests on 61 crystals, our DFT code and VASP agreed within 0.05 eV on a centre and 1 point on a share nine times in ten, but another choice of orbitals often changes a share by 10 to 60% of itself, and typically moves a centre by 0.1 eV, or by 0.3 for an early metal's d and 0.7 for a metal's p."}, "notes": ["Our DFT code projects the states on free atoms' orbitals, made orthogonal by Löwdin's method, and our own script averages over energy, so counts and shares are approximate.", "A shell's centre is the mean energy of the middle 80% of its filled states, over all its element's atoms, and its marks are the means around their 10% and 90% points. Its count includes its share of the bonds, so a formally empty shell has one too.", "Energies are from the Fermi level, and states are counted down to −12 eV, or −17 for La 5d. A shell may have gaps between its marks, so its centre is a mean and needn't be a level. Weight in a distant band can pull a mark far out, and the centre too.", "Densities of states are of both spins, and are converged to about 5%, except beside narrow peaks and in dips. Those at the Fermi level are averaged over about 0.1 eV, so beside a steep edge they take in its tail.", "The rest of the states lies in shells that aren't named, such as most elements' outer s, or in no orbital, as between the atoms. Most metals' empty p shells aren't projected on, so their neighbours' counts and shares take in part of that weight.", "The d shell of La is wide enough to take in part of the neighbours' states, so its weight in the filled states and at the Fermi level can be too high.", "The f shell of La is empty in the free atom, so its count is mixed in from other states, and its weight in the filled states and at the Fermi level depends much on the projection."], "caution": "The crystal's structure or ground state is in some doubt; see the notes after the results.", "values": {"filled_shells": {"La 5d": {"electrons_per_atom": 2.3, "centre_eV": -2.33, "lower_mark_eV": -5.3, "upper_mark_eV": -0.3}, "La 4f": {"electrons_per_atom": 0.2, "centre_eV": -2.0, "lower_mark_eV": -4.8, "upper_mark_eV": -0.2}, "Cu 3d": {"electrons_per_atom": 9.7, "centre_eV": -3.11, "lower_mark_eV": -4.1, "upper_mark_eV": -2.1}, "Ag 4d": {"electrons_per_atom": 9.8, "centre_eV": -5.14, "lower_mark_eV": -5.9, "upper_mark_eV": -4.2}}, "states_at_the_fermi_level_per_eV_per_atom": 0.47, "mean_states_per_eV_per_atom_in_ranges_from_the_fermi_level": {"−1.5 to 0 eV": 0.42, "−0.3 to 0 eV": 0.45, "0 to 0.3 eV": 0.57, "0 to 1.5 eV": 0.79}, "shares_at_the_fermi_level_percent": {"La 5d": 49, "Cu 3d": 7, "La 4f": 5, "Ag 4d": 2, "the rest": 37}, "states_at_the_fermi_level_per_eV_per_atom_of_its_element": {"La 5d": 0.93, "La 4f": 0.1, "Cu 3d": 0.067, "Ag 4d": 0.034}}, "structure": {"cell": {"a": 4.055, "b": 18.549, "c": 4.308}, "sites": [["La", "4c", 0, 0.1203, 0.25], ["Cu", "4c", 0, 0.3161, 0.25], ["Cu", "4c", 0, 0.7478, 0.25], ["Ag", "4c", 0, 0.4558, 0.25]], "relaxed_in": "r²SCAN", "starting_structure": "a calculated one from the Alexandria database"}, "ground_state": {"method": "r²SCAN", "program": "our DFT code", "energy_above_hull_meV_per_atom": 41, "magnetic_order": "none"}, "notes_on_the_results": {"notes": ["Within 1.5 eV of the Fermi level the density of states, per eV and atom and averaged over about 0.1 eV, is highest (0.95) at +0.90 eV. Within 1.5 eV of the Fermi level it is lowest (0.29) at −1.25 eV.", "The remaining notes are on the crystal's structure and ground state.", "The crystal's relaxation moved far from the starting structure.", "The crystal's relaxation began in space group P2_1/m with 8 atoms in the primitive cell, and ended within 0.03 Å of the higher symmetry of space group Cmcm."]}, "run_times": {"this_property": ["Our DFT code, r²SCAN single point with density of states (8 atoms, 288 k-points, 1,785-point k-mesh for the density of states): 37 s on 16 vCPUs (AMD EPYC)."]}}